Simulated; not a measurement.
{"formula": "BiB3O6", "space_group": "P2_1/c", "property": "point defect", "of": {"defect": "interstitial O"}, "method": {"name": "DD-RSH-CAM supercell at one k-point, with the atoms held where r²SCAN left them after a search in PBEsol, and corrected for its size", "program": "VASP 6.6.1, with our DFT code for the band gap and the permittivities, and pydefect 0.10.1 for the correction"}, "notes": ["Charges from +2 to −2 were calculated, in a supercell of 120 atoms whose images lie 8.5 Å apart. There, at one mean-value k-point, away from Γ, VASP relaxed 17 defect structures with PBEsol, and then, with r²SCAN, the best at each charge that the defect held. A relaxation stops, often at its first step in the second functional, once it is predicted to gain under 4 meV more in the first or 8 meV in the second, and that gain is counted. One that runs out of steps may have up to 50 meV left. The size correction (after Kumagai and Oba) uses a static permittivity of 11 to 26 by axis.", "Each charge's spin was chosen at a k-point that splits degenerate levels, and in PBEsol unless another came close there, so a higher one may be the true one. Only its likeliest places were calculated, so a lower one may have been missed. Only the nearest neighbours are listed, so longer bonds may be left out.", "In our tests on nine oxides of Zn, Cd or main-group metals, DD-RSH-CAM's gap was always wider than the measured one, by 0.7 eV on average. So this gap may be too wide, and levels may lie nearer one edge or both than is given.", "The remaining notes are on the crystal's structure and ground state.", "With spin–orbit coupling a gap in r²SCAN is usually too narrow, so it needn't be nearer the real one than the gap without."], "caution": "Some of these results are doubtful; see the notes after them.", "values": {"host_band_gap_eV": 6.06, "stable_charges": null, "transition_levels": [{"charges": "+2/+1", "above_valence_band_eV": null, "below_conduction_band_eV": null}, {"charges": "+1/0", "above_valence_band_eV": 1.61, "below_conduction_band_eV": 4.44}, {"charges": "0/-2", "above_valence_band_eV": 3.89, "below_conduction_band_eV": 2.16}]}, "structure": {"cell": {"a": 4.263, "b": 11.713, "c": 7.278, "beta": 91.02}, "sites": [["Bi", "4e", 0.1609, 0.1149, 0.3695], ["B", "4e", 0.2, 0.0926, 0.8687], ["B", "4e", 0.3105, 0.6253, 0.4348], ["B", "4e", 0.319, 0.6614, 0.7941], ["O", "4e", 0.1481, 0.6266, 0.6173], ["O", "4e", 0.1929, 0.5296, 0.3215], ["O", "4e", 0.2117, 0.7223, 0.3246], ["O", "4e", 0.2288, 0.5795, 0.9389], ["O", "4e", 0.3441, 0.1581, 0.7258], ["O", "4e", 0.3559, 0.1162, 0.0411]], "relaxed_in": "r²SCAN", "starting_structure": "a calculated one from the Materials Project"}, "ground_state": {"method": "r²SCAN", "program": "our DFT code", "energy_above_hull_meV_per_atom": 0, "magnetic_order": "none"}, "notes_on_the_results": {"notes": ["VASP then ran DD-RSH-CAM on five of the defect's structures and on the perfect cell, with the atoms held. Those are the states that were stable in r²SCAN or might become so, and the hybrid hasn't tested any other charge. The valence-band top is the perfect cell's highest level, moved by r²SCAN's step from its k-point to the true top, and the gap of 6.1 eV is DD-RSH-CAM's by our DFT code. These values leave out spin–orbit coupling, which narrows the ground state's gap by 0.54 eV. DD-RSH-CAM's share of exact exchange falls from 100% at short range to 25% at long range, which is the inverse of the crystal's electronic permittivity, and is half way between at 0.3 Å.", "The study in r²SCAN has these doubts. At a charge of +2, but for the move of the valence-band top to HSE06's, holes are bound hardly more deeply than in the perfect crystal, if at all, and may lie on the host. So that charge isn't counted. Whether a charge more positive than +1 is stable isn't known, since that turns on an energy that this method can't give. The hybrid ran only on its structures, so a level beside a charge of +2 isn't settled here either.", "As the Fermi level rises through the gap, the defect's charge seems to go from +2 to +1, then 0, then −2. (+2/+1) isn't settled, and came out 0.02 eV above the valence-band top and 6.04 eV below the conduction-band bottom. (+1/0) lies 1.61 eV above the valence-band top and 4.44 eV below the conduction-band bottom. (0/−2) lies 3.89 eV above the valence-band top and 2.16 eV below the conduction-band bottom. It takes more than one electron at once (negative U), and there the charge −1 lies 0.33 eV higher.", "Counting from the valence-band top, the study from r²SCAN's energies, in HSE06's gap of 4.9 eV, has (+2/+1) at 0.43 eV; (+1/0) at 0.98 eV; (0/−2) at 2.92 eV. That puts (+2/+1) 4.51 eV, (+1/0) 3.95 eV and (0/−2) 2.02 eV below HSE06's conduction-band bottom. Not all of that study's levels are settled.", "At a charge of −2, it has 2 Bi at 2.05 to 2.10 Å, 3 B at 2.34 to 2.50 Å and 5 O at 2.35 to 2.49 Å, and one O atom has moved 0.8 Å away from it. At a charge of 0, it has 1 O at 1.44 Å. At a charge of +1, with one unpaired electron and 77% of the atoms' spin on two O, it has 1 O at 1.36 Å. At a charge of +2, it has 1 O at 1.36 Å.", "At a charge of +1, DD-RSH-CAM leaves a force of 3.0 eV/Å, net of any in the perfect cell, on an atom, so that state might gain up to some tenths of an eV by relaxing.", "That near the valence-band top, and at so high a charge, (+2/+1) may not lie in the gap at all, given the error of the correction for the cell's size.", "Another form of this crystal is 4 meV per atom lower, so this one may be unstable to a distortion that this supercell can't hold.", "The remaining notes are on the crystal's structure and ground state.", "Without spin–orbit coupling, a wide gap in r²SCAN of an oxide of Bi is typically within about 10% of the measured edge of absorption."], "on_the_method": {"known_error": "This sort of defect wasn't checked systematically, but donors' levels deeper than 0.1 eV were 0.4 eV from measured ones on average, and anion vacancies' 0.2 eV."}}, "run_times": {"this_property": ["Our DFT code, r²SCAN DFPT permittivity and Born charges with their ground state (40 atoms, 24 k-points, further k-points of its own for the field's response): 27 s on 16 vCPUs (AMD EPYC).", "Our DFT code, RPA@r²SCAN dielectric matrix at one q-point with its ground state (40 atoms, 2 k-points, 1,516 empty bands, 150 eV screening cutoff): 54 s on 16 vCPUs (AMD EPYC).", "Our DFT code, DD-RSH-CAM single point (40 atoms, 20 k-points): 2.1 min on 16 vCPUs (AMD EPYC).", "Our DFT code, DD-RSH-CAM's screened stand-in single point with band energies (40 atoms, 20 k-points, bands at 4 k-points): 3.9 min on 16 vCPUs (AMD EPYC).", "Our DFT code, r²SCAN single point (40 atoms, 24 k-points): 19 s on 4 vCPUs (AMD EPYC).", "Our DFT code, HSE06 single point with band energies (40 atoms, 20 k-points, bands at 4 k-points): 2.9 min on 16 vCPUs (AMD EPYC).", "Our DFT code, r²SCAN single point with band energies (40 atoms, 56 k-points, bands at 4 k-points): 15 s on 16 vCPUs (AMD EPYC).", "Our DFT code, r²SCAN DFPT Γ-point phonons, permittivity and Born charges with their ground state (40 atoms, 24 k-points, further k-points of its own for the field's response): 87 s on 16 vCPUs (AMD EPYC).", "pydefect, finite-size charge corrections, 21 runs: 2 to 3 s each on 4 vCPUs, summing to 52 s.", "Its runs, timed or not, include those on the perfect crystal, and the semilocal search for the defect's structures."]}}